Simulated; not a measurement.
{"formula": "Nb4Ge2C", "space_group": "Pbam", "property": "electric field gradients and quadrupole couplings", "method": {"name": "r²SCAN", "program": "dft", "known_error": "In our tests on 74 crystals, 83 quadrupole couplings of various elements lay typically 10% from the measured ones, and within 25% four times in five, though small ones can be far off."}, "notes": ["The gradients are for atoms at rest. Vzz is the tensor's principal value of largest size. A coupling is the size of eQVzz/h, for the isotope's tabulated quadrupole moment Q (Stone, IAEA, INDC(NDS)-0833, 2021). A site's number counts its element's sites in the structure's order."], "caution": "Some of these results are doubtful; see the notes after them.", "values": {"sites": {"Nb1": {"Vzz_1e21_V_per_m2": 8.53, "asymmetry": 0.32, "Vzz_axis": "at 82° to its shortest bond (to C)", "isotope": "93Nb", "quadrupole_coupling_size_MHz": 66.0, "highest_NQR_line_MHz": 10.9}, "Nb2": {"Vzz_1e21_V_per_m2": -9.4, "asymmetry": 0.25, "Vzz_axis": "towards a neighbouring C", "isotope": "93Nb", "quadrupole_coupling_size_MHz": 72.7, "highest_NQR_line_MHz": 12.1}, "Ge": {"Vzz_1e21_V_per_m2": -10.1, "asymmetry": 0.08, "isotope": "73Ge", "quadrupole_coupling_size_MHz": 47.7, "highest_NQR_line_MHz": 7.94}, "C": {"Vzz_1e21_V_per_m2": -0.38, "asymmetry": 0.16}}}, "structure": {"cell": {"a": 6.916, "b": 9.853, "c": 3.274}, "sites": [["Nb", "4g", 0.1854, 0.0749, 0], ["Nb", "4h", 0.1332, 0.8005, 0.5], ["Ge", "4g", 0.0717, 0.3578, 0], ["C", "2b", 0, 0, 0.5]], "relaxed_in": "r²SCAN", "starting_structure": "a calculated one from the Alexandria database"}, "ground_state": {"method": "r²SCAN", "program": "dft", "energy_above_hull_meV_per_atom": 106, "magnetic_order": "none"}, "notes_on_the_results": {"notes": ["By Löwdin's projections, Nb1's d orbitals hold 4.16 electrons, and dxy + dx²−y² − (dxz + dyz)/2 − dz² is +0.06, with z along the axis of Vzz; Nb2's d orbitals hold 4.34 electrons, and dxy + dx²−y² − (dxz + dyz)/2 − dz² is 0.00, with z along the axis of Vzz. These counts move charge from anions to cations, so they compare only between sites with like neighbours, and to about 0.03 electron. A positive imbalance makes Vzz more positive, but uneven p orbitals, which aren't counted, often outweigh it.", "At Ge and C, a coarser mesh of k-points may change the gradient by up to a quarter, or by 0.04 × 10²¹ V/m² where it is small."]}, "run_times": {"this_property": ["r²SCAN single point with electric field gradients, 2 runs (14 atoms): 13 s (384 k-points) and 28 s (840 k-points) on 16 vCPUs (Intel Xeon).", "r²SCAN single point (14 atoms, 384 k-points): 15 s on 16 vCPUs (Intel Xeon).", "Together these used 15 vCPU-minutes."]}}